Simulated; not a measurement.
{"formula": "Pd5CuIn2", "space_group": "Pbam", "property": "plasma frequency and Fermi velocity", "method": {"name": "r²SCAN", "program": "The DFT code and BoltzTraP2 26.3.1", "known_error": "In our tests on 28 metals, its plasma frequencies missed the measured ones by 13% in the median and were mostly too high, most of all in the magnets Fe and FeSn, at 1.7 and 2.6 times the measured."}, "notes": ["BoltzTraP2 interpolated the bands from 972 irreducible k-points. The sums over the Fermi surface are at 300 K, without spin–orbit coupling. The plasma frequency is Drude's, unscreened. All electrons are taken to have one mean free path λ, which isn't calculated. Correlations that make electrons heavier are left out."], "structure": {"cell": {"a": 5.549, "b": 10.994, "c": 4.1}, "sites": [["Pd", "2a", 0, 0, 0], ["Pd", "4g", 0.0507, 0.2574, 0], ["Pd", "4h", 0.2041, 0.6113, 0.5], ["Cu", "2c", 0, 0.5, 0], ["In", "4h", 0.204, 0.866, 0.5]], "relaxed_in": "r²SCAN", "starting_structure": "a calculated one from the Alexandria database"}, "values": {"plasma_frequency_eV": 4.52, "rms_fermi_velocity_1e5_m_per_s": 6.44, "resistivity_times_mean_free_path_1e-16_ohm_m2": 16.4, "lowest_plasma_frequency_eV": 4.14, "highest_plasma_frequency_eV": 5.03, "resistivity_times_mean_free_path_along_best_axis_1e-16_ohm_m2": 14.3, "resistivity_times_mean_free_path_along_worst_axis_1e-16_ohm_m2": 18.3}, "ground_state": {"method": "r²SCAN", "program": "dft", "energy_above_hull_meV_per_atom": 4, "magnetic_order": "none"}, "notes_on_the_results": {"notes": ["The plasma frequency is 5.03 eV along b, 4.33 along a and 4.14 along c, with a root mean square of 4.52. On their own k-mesh, these sums have 0.29 states per eV and atom at the Fermi level.", "The resistivity times λ is 14.3 × 10⁻¹⁶ Ω m² along b, 17.2 along a and 18.3 along c, with a harmonic mean of 16.4."]}, "run_times": {"this_property": ["r²SCAN single point with band energies, 8 runs (16 atoms, 180 k-points): from 12 s (bands at 64 k-points) to 45 s (bands at 486 k-points) on 16 vCPUs, summing to 4.5 min.", "BoltzTraP2, band interpolation and Boltzmann transport, 4 runs (16 atoms, 9 bands): from 6 s (64 irreducible k-points) to 11 s (972 irreducible k-points) on 4 vCPUs (Intel Xeon), summing to 33 s.", "Together these used 74 vCPU-minutes."]}}